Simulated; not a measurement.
{"formula": "C14H10BrNO2", "space_group": "Cc", "property": "Bader charges", "method": {"name": "r²SCAN+rVV10, with Bader's analysis of the density", "program": "our DFT code", "known_error": "In our tests on over 100 crystals, our DFT code's and VASP's mean charges of an element differed by 0.01 e in the median, and by about 0.3 e at most, in perchlorates, where our DFT code's match a calculation with all the electrons."}, "notes": ["Sites are numbered by element in the order of the structure's list, and are given only where an element's atoms differ by 0.05 e or more.", "A Bader charge is not an oxidation state: in a salt it's usually smaller, and in an alloy it also counts how the atoms share the space.", "Our own script averages the atoms' charges, and gives any maximum of the density on a bond between two like atoms of a non-metal or metalloid to those atoms.", "The remaining notes are on the crystal's structure and ground state.", "In a crystal of molecules, the gap in r²SCAN+rVV10 was typically 35 to 45% narrower than by G₀W₀ in our tests."], "structure": {"cell": {"a": 9.208, "b": 22.428, "c": 7.001, "beta": 124.46}, "sites": [["C", "4a", 0, 0.0027, 0], ["C", "4a", 0.0046, 0.3583, 0.684], ["C", "4a", 0.0018, 0.0644, 0.9879], ["C", "4a", 0.1471, 0.2744, 0.0374], ["C", "4a", 0.1561, 0.3272, 0.7471], ["C", "4a", 0.1722, 0.0201, 0.5681], ["C", "4a", 0.1779, 0.0842, 0.046], ["C", "4a", 0.2013, 0.4956, 0.3766], ["C", "4a", 0.2026, 0.4334, 0.364], ["C", "4a", 0.2293, 0.2854, 0.9248], ["C", "4a", 0.3511, 0.4715, 0.9458], ["C", "4a", 0.3535, 0.4024, 0.421], ["C", "4a", 0.4209, 0.1518, 0.2974], ["C", "4a", 0.497, 0.1945, 0.4752], ["H", "4a", 0.0813, 0.4822, 0.8304], ["H", "4a", 0.0826, 0.4091, 0.3072], ["H", "4a", 0.172, 0.1026, 0.897], ["H", "4a", 0.1982, 0.2415, 0.1734], ["H", "4a", 0.2178, 0.3362, 0.6565], ["H", "4a", 0.2476, 0.1165, 0.3633], ["H", "4a", 0.3493, 0.2618, 0.9782], ["H", "4a", 0.3517, 0.4233, 0.9551], ["H", "4a", 0.3536, 0.3541, 0.4098], ["H", "4a", 0.4514, 0.1088, 0.0466], ["O", "4a", 0.2243, 0.0713, 0.5987], ["O", "4a", 0.2747, 0.0264, 0.0928], ["N", "4a", 0.2663, 0.1233, 0.235], ["Br", "4a", 0.3895, 0.2117, 0.6346]], "relaxed_in": "r²SCAN+rVV10", "starting_structure": "a measured one from the Crystallography Open Database"}, "values": {"mean_charges_e": {"C": 0.18, "H": 0.12, "O": -1.17, "N": -1.28, "Br": -0.09}, "charges_of_unlike_sites_e": {"C1": -0.03, "C2": -0.03, "C3": -0.04, "C4": 0.0, "C5": -0.03, "C6": 1.61, "C7": 0.81, "C8": -0.01, "C9": -0.03, "C10": -0.03, "C11": -0.01, "C12": -0.01, "C13": 0.45, "C14": -0.12, "H1": 0.1, "H2": 0.08, "H3": 0.11, "H4": 0.08, "H5": 0.06, "H6": 0.48, "H7": 0.06, "H8": 0.08, "H9": 0.08, "H10": 0.08, "O1": -1.25, "O2": -1.08}, "mean_basin_volumes_Å3": {"C": 10.1, "H": 6.0, "O": 16.6, "N": 13.8, "Br": 35.3}}, "ground_state": {"method": "r²SCAN+rVV10", "program": "our DFT code", "energy_above_hull_meV_per_atom": 256, "magnetic_order": "none"}, "notes_on_the_results": {"notes": ["The basins leave out 5% of the cell, where the density is under 0.001 electrons per bohr³.", "The remaining notes are on the crystal's structure and ground state.", "Its volume ends 5% smaller than in the measured structure from which it began. The calculation leaves out thermal and zero-point expansion."]}, "run_times": {"this_property": ["Our DFT code, r²SCAN+rVV10 single point with Bader charges (56 atoms, 80 k-points): 45 s on 16 vCPUs (AMD EPYC)."]}}